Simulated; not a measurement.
{"formula": "ZrIn2Al", "space_group": "I-4m2", "property": "relaxed structure and formation energy", "method": {"name": "r²SCAN", "program": "dft", "known_error": "On alloys and other crystals with few anions or none in our tests, it missed measured formation enthalpies by 0.05 eV per atom and volumes by 1.5% on average. Its competing phases and elements may have used any of our builds. Put on one zero, their energies agreed within 0.13 meV per atom in nine of ten, but about one magnetic run in fifty ended in another state."}, "notes": ["A learned potential took the relaxation's first steps, and DFT finished it. No distortion of lower symmetry was looked for, except any that an order of spins or orbitals brings, so the crystal may be unstable against one.", "The hull is built from a list of measured and predicted phases of these elements, in the same method. Most of those were relaxed by a learned potential and then loosely by DFT, which in a few left the potential's cell as it was.", "In our tests the cohesive energies of 22 transition metals missed by 0.4 eV per atom on average, and a compound carries its elements' errors in proportion.", "The states at the Fermi level are averaged over about 0.1 eV.", "A label such as In1 counts that element's sites, in the structure's order.", "The formation energy is relative to ω-Zr (lower in r²SCAN than its usual form), tetragonal In and fcc Al.", "Our list of phases has no other structure of this formula, so none was compared."], "values": {"formation_energy_eV_per_atom": -0.329, "energy_above_hull_meV_per_atom": 74, "cohesive_energy_eV_per_atom": 3.85, "band_gap_eV": 0.0, "states_at_fermi_level_per_eV_per_atom": 0.33, "unenhanced_sommerfeld_coefficient_mJ_per_K2_per_mol_of_atoms": 0.77, "density_g_per_cm3": 6.95, "volume_Å3_per_atom": 20.79, "magnetic_order": "none", "dimensions_of_bonding": 3, "is_polar": false, "nearest_neighbours_Å": {"In–Al": 2.95, "Zr–In": 2.95}, "neighbours": {"Zr": "8 In (4 at 2.95 and 4 at 3.17 Å) and 4 Al at 3.17 Å [cuboctahedron]", "In1": "4 Zr at 2.95 Å, 4 In at 3.17 Å and 4 Al at 3.17 Å [cuboctahedron]", "In2": "4 Al at 2.95 Å, 4 Zr at 3.17 Å and 4 In at 3.17 Å [cuboctahedron]", "Al": "8 In (4 at 2.95 and 4 at 3.17 Å) and 4 Zr at 3.17 Å [cuboctahedron]"}, "lowest_mixture_of_other_formulas": [{"formula": "ZrAl2", "space_group": "P6_3/mmc", "share_of_atoms": 0.375, "formation_energy_eV_per_atom": -0.607, "structure_is_from": "the Materials Project"}, {"formula": "ZrIn3", "space_group": "I4/mmm", "share_of_atoms": 0.333, "formation_energy_eV_per_atom": -0.335, "structure_is_from": "the Materials Project"}, {"formula": "ZrIn6", "space_group": "P6_3/mmc", "share_of_atoms": 0.292, "formation_energy_eV_per_atom": -0.219, "structure_is_from": "our own calculations"}], "energy_above_that_mixture_meV_per_atom": 74}, "structure": {"cell": {"a": 4.167, "c": 9.578}, "sites": [["Zr", "2a", 0, 0, 0], ["In", "2b", 0, 0, 0.5], ["In", "2c", 0, 0.5, 0.25], ["Al", "2d", 0, 0.5, 0.75]], "relaxed_in": "r²SCAN", "before_relaxation": {"source": "a calculated one from the Alexandria database", "space_group": "I-4m2", "cell": {"a": 4.193, "c": 9.609}, "sites": [["Zr", "2a", 0, 0, 0], ["In", "2b", 0, 0, 0.5], ["In", "2c", 0, 0.5, 0.25], ["Al", "2d", 0, 0.5, 0.75]]}}, "notes_on_the_results": {"notes": ["No lower state came from starting with parallel or opposed spins."]}, "run_times": {"relaxation_and_ground_state": ["The learned potential PET-MAD, first guess at the structure, which DFT may not use (4 atoms): 15 s on 4 vCPUs (AMD EPYC).", "r²SCAN single point, 9 runs: from 7 s (4 atoms, 432 k-points, light settings) to 18 s (8 atoms, 216 k-points, spin-polarised, light settings) on 4 vCPUs (Intel Xeon), summing to 90 s.", "r²SCAN single point (8 atoms, 256 k-points, spin-polarised, light settings): 7 s on 16 vCPUs (Intel Xeon).", "r²SCAN relaxation (4 atoms, 512 k-points, 5 steps): 13 s on 4 vCPUs (Intel Xeon).", "r²SCAN relaxation (4 atoms, 3,087 k-points, 4 steps): 10 s on 16 vCPUs (Intel Xeon).", "r²SCAN single point with band energies (4 atoms, 512 k-points, bands at 284 k-points): 21 s on 4 vCPUs (Intel Xeon).", "Together these used 14 vCPU-minutes."]}}